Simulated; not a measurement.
{"formula": "Li3CaZn8", "space_group": "P3m1", "property": "electric field gradients and quadrupole couplings", "method": {"name": "r²SCAN", "program": "dft", "known_error": "In our tests on 74 crystals, 83 quadrupole couplings of various elements lay typically 10% from the measured ones, and within 25% four times in five, though small ones can be far off."}, "notes": ["The gradients are for atoms at rest. Vzz is the tensor's principal value of largest size. A coupling is the size of eQVzz/h, for the isotope's tabulated quadrupole moment Q (Stone, IAEA, INDC(NDS)-0833, 2021). A site's number counts its element's sites in the structure's order."], "caution": "Some of these results are doubtful; see the notes after them.", "structure": {"cell": {"a": 5.173, "c": 8.517}, "sites": [["Li", "1a", 0, 0, 0], ["Li", "1a", 0, 0, 0.3574], ["Li", "1b", "1/3", "2/3", 0.4727], ["Ca", "1b", "1/3", "2/3", 0.8553], ["Zn", "1c", "2/3", "1/3", 0.4166], ["Zn", "1c", "2/3", "1/3", 0.9213], ["Zn", "3d", 0.498, 0.502, 0.1729], ["Zn", "3d", 0.8362, 0.1638, 0.657]], "relaxed_in": "r²SCAN", "starting_structure": "a calculated one from the Alexandria database"}, "values": {"sites": {"Li1": {"Vzz_1e21_V_per_m2": 0.05, "asymmetry": 0.0, "isotope": "7Li", "quadrupole_coupling_size_MHz": 0.044, "highest_NQR_line_MHz": 0.022}, "Li2": {"Vzz_1e21_V_per_m2": 0.01}, "Li3": {"Vzz_1e21_V_per_m2": 0.02}, "Ca": {"Vzz_1e21_V_per_m2": null}, "Zn1": {"Vzz_1e21_V_per_m2": -4.55, "asymmetry": 0.0, "Vzz_axis": "along c", "isotope": "67Zn", "quadrupole_coupling_size_MHz": 13.4, "highest_NQR_line_MHz": 4.03}, "Zn2": {"Vzz_1e21_V_per_m2": -1.95, "asymmetry": 0.0, "Vzz_axis": "along c", "isotope": "67Zn", "quadrupole_coupling_size_MHz": 5.77, "highest_NQR_line_MHz": 1.73}, "Zn3": {"Vzz_1e21_V_per_m2": -2.45, "asymmetry": 0.38, "Vzz_axis": "at 31° to its shortest bond (to Zn)", "isotope": "67Zn", "quadrupole_coupling_size_MHz": 7.24, "highest_NQR_line_MHz": 2.12}, "Zn4": {"Vzz_1e21_V_per_m2": -1.83, "asymmetry": 0.44, "Vzz_axis": "at 33° to its shortest bond (to Zn)", "isotope": "67Zn", "quadrupole_coupling_size_MHz": 5.39, "highest_NQR_line_MHz": 1.56}}}, "ground_state": {"method": "r²SCAN", "program": "dft", "energy_above_hull_meV_per_atom": 32, "magnetic_order": "none"}, "notes_on_the_results": {"notes": ["In 10²¹ V/m², Vzz comes out as −0.38 (asymmetry 0.00) at Ca. That isn't given as a value, since it changes much with the k-points.", "At Zn2, a coarser mesh of k-points changes the gradient by 7%.", "At Li1, Li2 and Li3, a coarser mesh of k-points may change the gradient by up to a quarter, or by 0.04 × 10²¹ V/m² where it is small.", "At Li2 the asymmetry comes out as 0.00, and 7Li's coupling and highest NQR line as 0.0096 and 0.0048 MHz. Only Vzz is given as a value, and it shows only that the gradient is near zero, since in a metal so small a one may be mostly the k-mesh's noise.", "At Li3 the asymmetry comes out as 0.00, and 7Li's coupling and highest NQR line as 0.021 and 0.011 MHz. Only Vzz is given as a value, and it shows only that the gradient is near zero, since in a metal so small a one may be mostly the k-mesh's noise."]}, "run_times": {"this_property": ["r²SCAN single point with electric field gradients (12 atoms, 1,176 k-points): 21 s on 16 vCPUs (Intel Xeon).", "r²SCAN single point with electric field gradients (12 atoms, 576 k-points): 53 s on 4 vCPUs (Intel Xeon).", "Together these used 9.1 vCPU-minutes."]}}